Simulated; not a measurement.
{"formula": "YBi2WO8", "space_group": "Cmmm", "property": "optical response and colour of a metal", "method": {"name": "r²SCAN", "program": "dft", "known_error": "In our tests on 21 metals, its reflectance near 633 nm missed the measured one by 4 percentage points in the median, but by 19 to 28 in copper, TiN and AuAl₂, and in an earlier test by 38 in VN."}, "notes": ["The spectrum is that of independent particles, without local fields or spin–orbit coupling. The free electrons' damping isn't calculated, but taken as 0.1 eV. The transitions between bands are smeared by 0.1 eV, and their lifetimes, which would smooth peaks and dips, are left out.", "A reflectance is a flat surface's at normal incidence, and the colour is that of its mirror reflection in daylight. They and ε are means over polarisations. The film is free-standing and has that mean ε, and the sunlight is AM1.5G. The sphere is far smaller than the wavelength, and a value for a range is a mean over photon energy.", "The lowest plasmon is taken as the first energy at which ε₁ rises through zero with an ε₂ under 2, or under 5 if that zero is sharp. The strongest peak of energy loss can lie far higher."], "values": {"unscreened_plasma_energy_of_free_electrons_eV": 1.68, "least_unscreened_plasma_energy_over_polarisations_eV": 1.47, "polarisation_of_plasmon_and_onset": "along a", "lowest_plasmon_eV": 0.93, "interband_onset_eV": null, "width_of_clear_window_above_plasmon_eV": 1.05, "reflectance_percent": {"450 nm": 25, "550 nm": 23, "633 nm": 22, "650 nm": 22}, "permittivity_at_633_nm": {"ε1": 7.5, "ε2": 1.5}, "interband_ε2": {"0.5 eV": 15, "0.75 eV": 2.3, "1 eV": 0.37, "1.25 eV": 0.09, "1.5 eV": 0.06, "2 eV": 1.7, "3 eV": 2.6, "5 eV": 9.2}, "colour_CIELAB": {"L*": 55, "a*": -2, "b*": -2, "C*": 3}, "sunlight_absorbed_by_an_opaque_piece_percent": 78, "daylight_through_a_10_nm_film_percent": 68, "width_of_hyperbolic_range_eV": 0.17, "absorption_of_a_small_sphere_in_water_um2_per_um3": {"400 to 700 nm": 8.6, "700 to 1350 nm": 1.6}, "mean_interband_ε2_from_800_to_2500_nm": 2.3}, "structure": {"cell": {"a": 7.175, "b": 7.209, "c": 6.746}, "sites": [["Y", "2a", 0, 0, 0], ["Bi", "4l", 0, 0.5, 0.2543], ["W", "2d", 0, 0, 0.5], ["O", "4i", 0, 0.3106, 0], ["O", "4j", 0, 0.2642, 0.5], ["O", "8o", 0.1793, 0, 0.2845]], "relaxed_in": "r²SCAN", "starting_structure": "a calculated one from the Alexandria database"}, "ground_state": {"method": "r²SCAN", "program": "dft", "energy_above_hull_meV_per_atom": 144, "magnetic_order": "none"}, "notes_on_the_results": {"notes": ["The free electrons' plasma energy is 1.68 eV (1.9 along a, 1.5 along b and 1.6 along c). The plasmon is given for light polarised along a, where the crystal conducts best. With the transitions between bands, the lowest plasmon lies at 0.93 eV, where that polarisation's ε₁ rises through zero and ε₂, with the free electrons' part, is 0.83. By axis, the lowest plasmons are: 0.93 eV along a, none under 8 eV (a zero at 0.40 eV is too damped) along b and 1.03 eV (a zero at 0.33 eV is too damped) along c.", "Up to 8 eV, the mean ε₂ of the transitions between bands has local peaks of 15 at 0.5 eV, 5.7 at 2.6 eV and 10 at 4.9 eV. For light polarised along a, the ε₂ of the transitions between bands is already over 1 at 0.3 eV, the lowest energy that is looked at, so no onset is given. But it falls under 1 higher up. Counting only energies below 5 eV, it stays there longest from 0.79 eV, and that stretch ends at 1.98 eV. It stays under 1 from the plasmon up to 1.98 eV, which is a clear window of 1.05 eV.", "At 633 nm, depending on the polarisation, it reflects 23% along a, 24% along b and 19% along c, a contrast of 5 points.", "Between 0.5 and 5 eV, a small sphere of it in water absorbs with its most prominent peak at 0.79 eV, where its cross-section for each volume is 23 μm² per μm³ and ε is −3.0 + 1.7i for the polarisation that absorbs most. By 5 eV that cross-section has risen further, to 37. The sphere's plasmon needs ε₁ near −3.5 and a small ε₂.", "From 0.80 eV to 0.97 eV the crystal is hyperbolic: ε₁ is negative for one polarisation and positive for another, and in both larger in size than ε₂. The loss matters least at 0.88 eV, where ε is −0.86 + 1.0i along a, 2.5 + 0.95i along b and −3.0 + 1.9i along c. Its lower end is set by the positive ε₁, and just beyond it ε is 1.2 + 1.4i along b. Its upper end is set by the negative ε₁, and just beyond it ε is −0.86 + 0.90i along c.", "The remaining notes are on the crystal's structure and ground state.", "The ground state's Fermi level lies about 0.4 eV below a gap of about 1.5 eV, with 1 hole between them for every 12 atoms."]}, "run_times": {"this_property": ["r²SCAN single point with independent-particle optics (12 atoms, 360 k-points, 180-point k-mesh for the optics, 116 bands, k·p interpolation between the k-points): 1.9 min on 4 vCPUs (Intel Xeon)."]}}